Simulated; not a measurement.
{"formula": "Na2SrThBr8", "space_group": "P2/m", "property": "spin–orbit splittings at the band edges", "method": {"name": "r²SCAN with spin–orbit coupling", "program": "dft", "known_error": "In our tests on 11 semiconductors with no atom heavier than tellurium, r²SCAN's split-off energies were typically 5% under the measured ones (in Carrier and Wei, arXiv:cond-mat/0403409), while its gaps are usually too narrow, and its spin splittings have had only one test against measurement (Sakano et al., arXiv:1205.3005)."}, "notes": ["The bands, and so the gap, were made self-consistent with spin–orbit coupling, with no atom moved.", "The crystal has an inversion, which with time reversal keeps every level twofold, so no band's spins are split.", "Coordinates of k are in the reciprocal axes of the conventional cell.", "The remaining notes are on the crystal's structure and ground state.", "The gap of a halide in r²SCAN+rVV10 is typically 25 to 35% too narrow, by our tests.", "With spin–orbit coupling a gap in r²SCAN+rVV10 is usually too narrow, so it needn't be nearer the real one than the gap without."], "values": {"r²SCAN_gap_without_the_coupling_eV": 3.52, "r²SCAN_gap_with_the_coupling_eV": 3.36, "valence_top_at": "Γ", "conduction_bottom_at": "zone-boundary point k = (0, 0.5, 0)", "valence_spin_splitting_meV": 0, "valence_spin_splitting_coefficient_α_eV_Å": 0, "conduction_spin_splitting_meV": 0, "conduction_spin_splitting_coefficient_α_eV_Å": 0}, "structure": {"cell": {"a": 6.624, "b": 8.941, "c": 6.95, "beta": 91.86}, "sites": [["Na", "2i", 0, 0.2374, 0], ["Sr", "1g", 0.5, 0, 0.5], ["Th", "1h", 0.5, 0.5, 0.5], ["Br", "2m", 0.2381, 0, 0.1543], ["Br", "2n", 0.2455, 0.5, 0.1643], ["Br", "4o", 0.2568, 0.269, 0.6551]], "relaxed_in": "r²SCAN+rVV10", "starting_structure": "a calculated one from the Alexandria database"}, "ground_state": {"method": "r²SCAN+rVV10", "program": "dft", "energy_above_hull_meV_per_atom": 67, "magnetic_order": "none"}, "notes_on_the_results": {"notes": ["Without the coupling, neither edge is a threefold level that lies clear of the other bands, so no split-off energy is given."]}, "run_times": {"this_property": ["r²SCAN single point, 2 runs (12 atoms): 14 s (24 k-points) and 38 s (96 k-points) on 4 vCPUs (Intel Xeon).", "r²SCAN single point with band energies (12 atoms, 24 k-points, bands at 69 k-points): 25 s on 16 vCPUs (Intel Xeon).", "r²SCAN single point with band energies (12 atoms, 24 k-points, bands at 33 k-points): 25 s on 4 vCPUs (Intel Xeon).", "r²SCAN+SOC single point with band energies (12 atoms, 24 k-points, with a search for the band edges over many further k-points): 19 s on 16 vCPUs (Intel Xeon).", "Together these used 17 vCPU-minutes."]}}